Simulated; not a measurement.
{"formula": "NiSn2", "space_group": "Fm-3m", "property": "Mössbauer parameters", "of": {"nucleus": "119Sn"}, "method": {"name": "r²SCAN", "program": "dft", "known_error": "In our tests its isomer shifts missed 27 measured ones by 0.12 mm/s on average, and its splittings were typically a quarter off, and too large for tin(II)."}, "notes": ["The parameters are for atoms at rest. Velocities are for the γ ray of 23.87 keV.", "The isomer shift is against CaSnO₃ or SnO₂, from the density at the nucleus by a straight line that is fitted to the measured shifts of 27 sites. How well it ranks similar crystals hasn't been tested.", "The values leave out spin–orbit coupling.", "The remaining notes are on the crystal's structure and ground state.", "r²SCAN puts grey tin, the reference for Sn, about 0.1 eV per atom too far below white tin, the metal (against the real difference in Mehl et al., arXiv:2010.07168). So a metal's formation energy can be about 0.1 eV too high for each Sn atom, as our fit to measured intermetallics also finds, with a wide scatter. That changes its energy above the hull only where elemental Sn is a competing phase."], "caution": "The crystal's structure or ground state is in some doubt; see the notes after the results.", "values": {"sites": {"Sn": {"isomer_shift_mm_per_s": 1.98, "quadrupole_splitting_mm_per_s": 0}}}, "structure": {"cell": {"a": 6.222}, "sites": [["Ni", "4a", 0, 0, 0], ["Sn", "8c", 0.25, 0.25, 0.25]], "relaxed_in": "r²SCAN", "starting_structure": "a calculated one from the Alexandria database"}, "ground_state": {"method": "r²SCAN", "program": "dft", "energy_above_hull_meV_per_atom": 11, "magnetic_order": "none"}, "notes_on_the_results": {"notes": ["By Löwdin's projections, Sn's valence shell holds 1.46 s and 2.67 p electrons. These counts move charge from anions to cations, so they compare only between sites with like neighbours, and to about 0.03 electron. In a few test crystals an s electron was worth about +3.6 mm/s of shift, and a p electron −0.4.", "The remaining notes are on the crystal's structure and ground state.", "Learned potentials relaxed some other structures of this formula and put them higher, and DFT didn't calculate them, so one may still be lower."]}, "run_times": {"this_property": ["r²SCAN single point with electric field gradients, 2 runs (3 atoms): 8 s (19×19×19 k-mesh) and 15 s (26×26×26 k-mesh) on 4 vCPUs (AMD EPYC).", "r²SCAN single point (3 atoms, 15×15×15 k-mesh): 5 s on 4 vCPUs (AMD EPYC).", "Together these used 1.9 vCPU-minutes."]}}